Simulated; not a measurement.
{"formula": "Cs2KAuF6", "space_group": "Fm-3m", "property": "relaxed structure and formation energy", "method": {"name": "r²SCAN", "program": "dft", "known_error": "On oxides and halides in our tests, it missed measured formation enthalpies by 0.07 eV per atom and volumes by 1% on average. Its competing phases and elements may have used any of our builds. Put on one zero, their energies agreed within 0.13 meV per atom in nine of ten, but about one magnetic run in fifty ended in another state."}, "notes": ["A learned potential took the relaxation's first steps, and DFT finished it. No distortion of lower symmetry was looked for, except any that an order of spins or orbitals brings, so the crystal may be unstable against one.", "The values with spin–orbit coupling rest on a further run, with no atom moved and the spins started along c. All the others leave it out.", "The hull is built from a list of measured and predicted phases of these elements, in the same method. Most of those were relaxed by a learned potential and then loosely by DFT, which in a few left the potential's cell as it was.", "In our tests the cohesive energies of 22 transition metals missed by 0.4 eV per atom on average, and a compound carries its elements' errors in proportion.", "The formation energy is relative to bcc Cs, bcc K, fcc Au and F₂ molecules.", "Our list of phases has no other structure of this formula, so none was compared.", "The relaxed crystal is itself among the listed phases, one from the Materials Project.", "Its gap is called direct or indirect in the zone of the magnetic cell, which is twice as large as the crystal's primitive cell and folds its bands.", "r²SCAN can choose the wrong magnetic order, or give one to a crystal that really has none."], "caution": "Some of these results are doubtful; see the notes after them.", "structure": {"cell": {"a": 9.276}, "sites": [["Cs", "8c", 0.25, 0.25, 0.25], ["K", "4a", 0, 0, 0], ["Au", "4b", 0.5, 0.5, 0.5], ["F", "24e", 0.2717, 0, 0]], "relaxed_in": "r²SCAN", "before_relaxation": {"source": "a calculated one from the Materials Project", "space_group": "Fm-3m", "cell": {"a": 9.458}, "sites": [["Cs", "8c", 0.25, 0.25, 0.25], ["K", "4a", 0, 0, 0], ["Au", "4b", 0.5, 0.5, 0.5], ["F", "24e", 0.2719, 0, 0]]}}, "values": {"formation_energy_eV_per_atom": -2.312, "energy_above_hull_meV_per_atom": 25, "cohesive_energy_eV_per_atom": 3.4, "band_gap_eV": 1.64, "gap_is_direct": true, "least_direct_gap_eV": 1.64, "density_g_per_cm3": 5.12, "volume_Å3_per_atom": 19.96, "magnetic_order": "antiferromagnetic", "kind_of_order_is_decided_in_this_method": true, "net_moment_μB_per_formula_unit": 0.0, "formation_energy_with_spin_orbit_eV_per_atom": -2.321, "band_gap_with_spin_orbit_eV": 1.55, "dimensions_of_bonding": 3, "is_polar": false, "nearest_neighbours_Å": {"Au–F": 2.12, "K–F": 2.52, "Cs–F": 3.29}, "neighbours": {"Cs": "12 F at 3.29 Å [CsF₁₂ cuboctahedron]", "K": "6 F at 2.52 Å [KF₆ octahedron]", "Au": "6 F at 2.12 Å [AuF₆ octahedron]", "F": "1 Au at 2.12 Å, 1 K at 2.52 Å and 4 Cs at 3.29 Å"}, "lowest_mixture_of_other_formulas": [{"formula": "CsAuF4", "space_group": "Immm", "share_of_atoms": 0.6, "formation_energy_eV_per_atom": -1.966, "structure_is_from": "the Materials Project"}, {"formula": "CsF", "space_group": "Fm-3m", "share_of_atoms": 0.2, "formation_energy_eV_per_atom": -2.856, "structure_is_from": "the Materials Project"}, {"formula": "KF", "space_group": "Fm-3m", "share_of_atoms": 0.2, "formation_energy_eV_per_atom": -2.929, "structure_is_from": "the Materials Project"}], "energy_above_that_mixture_meV_per_atom": 25}, "notes_on_the_results": {"notes": ["Without a U, the gap in r²SCAN of a compound with moments on an open d shell can be several times too narrow."]}, "run_times": {"relaxation_and_ground_state": ["The learned potential PET-MAD, first guess at the structure, which DFT may not use (10 atoms): 10 s on 4 vCPUs (AMD EPYC).", "r²SCAN single point, 7 runs: from 5 s (10 atoms, 3×3×3 k-mesh, light settings) to 28 s (20 atoms, 32 k-points, spin-polarised, light settings) on 4 vCPUs (Intel Xeon), summing to 1.7 min.", "r²SCAN single point (20 atoms, 108 k-points, spin-polarised): 12 s on 16 vCPUs (Intel Xeon).", "r²SCAN relaxation (10 atoms, 4×4×4 k-mesh, spin-polarised, 5 steps): 16 s on 4 vCPUs (Intel Xeon).", "r²SCAN single point with band energies, 2 runs (20 atoms, 108 k-points, spin-polarised): 18 s (bands at 42 k-points) and 21 s (bands at 40 k-points) on 16 vCPUs.", "r²SCAN single point with band energies (20 atoms, 25 k-points, bands at 9 k-points, spin-polarised): 27 s on 4 vCPUs (Intel Xeon).", "r²SCAN+SOC single point with band energies (20 atoms, 25 k-points, bands at 9 k-points): 29 s on 16 vCPUs (Intel Xeon).", "Together these used 32 vCPU-minutes."]}}